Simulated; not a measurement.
{"formula": "NiGeO3", "space_group": "Pmma", "property": "dielectric response", "method": {"name": "r²SCAN+U (U = 2.4 eV on Ni) finite displacements for the vibrations and the Born charges, by forces and Berry phases, and HSE06 perturbation theory for the electronic permittivity, at 0 K, in its magnetic order", "program": "dft", "known_error": "In our tests of this method on magnetic insulators in which HSE06 gave a value, most of them with a U, the electronic permittivity was typically 5% from the measured one (12 crystals, whose mean errors reached 10%), and the static one typically 7% (15, many measured at room temperature, whose mean errors reached 21%)."}, "notes": ["The indices and the reflectance, at normal incidence, hold well below the gap and above the vibrations, and the polarisability is by Clausius and Mossotti's relation. A single permittivity is a mean over directions, and the single index and the reflectance follow from the mean electronic permittivity. The principal indices are listed lowest first, and the birefringence is their spread.", "Tensors have x along a and y in the plane of a and b, and a Born tensor is that of the atom at its site's listed position, with a row for each direction of the field. An element's sites are numbered in the structure's order.", "The listed frequencies are harmonic, at Γ and transverse, with each degenerate set given once, and a negative one is imaginary. Stability away from Γ wasn't calculated.", "The remaining notes are on the crystal's structure and ground state.", "In our tests on oxides of divalent Mn or Ni, the gap in r²SCAN with a U was mostly too narrow, by up to 1.8 eV.", "r²SCAN+U can choose the wrong magnetic order, or give one to a crystal that really has none."], "caution": "Some of these results are doubtful; see the notes after them.", "values": {"static_permittivity": null, "electronic_permittivity": 3.72, "ionic_permittivity": null, "refractive_index": 1.93, "principal_refractive_indices": [1.899, 1.92, 1.967], "birefringence": 0.068, "reflectance_below_the_gap": 0.101, "electronic_polarisability_Å3_per_formula_unit": 6.28, "static_permittivity_tensor": null, "electronic_permittivity_tensor": [[3.61, 0, 0], [0, 3.87, 0], [0, 0, 3.69]], "born_charges_e": [{"site": "Ni", "mean": 2.13, "tensor": [[1.81, 0, 0.19], [0, 2.3, 0], [-0.23, 0, 2.27]]}, {"site": "Ge", "mean": 3.48, "tensor": [[3.72, 0, 0], [0, 3.64, 0], [0, 0, 3.09]]}, {"site": "O1", "mean": -2.02, "tensor": [[-1.66, 0, 0], [0, -2.51, 0], [0, 0, -1.88]]}, {"site": "O2", "mean": -1.8, "tensor": [[-1.93, 0, -0.59], [0, -1.72, 0], [-0.29, 0, -1.74]]}], "infrared_active_frequencies_cm-1": [-59, 108, 153, 184, 319, 321, 323, 346, 503, 556, 626, 756, 823], "permittivity_that_each_adds": null, "other_optical_frequencies_cm-1": [116, 130, 131, 191, 272, 371, 400, 411, 458, 493, 542, 620, 836, 854], "highest_polar_longitudinal_frequency_cm-1": 877}, "structure": {"cell": {"a": 7.802, "b": 3.007, "c": 4.713}, "sites": [["Ni", "2a", 0, 0, 0], ["Ge", "2f", 0.25, 0.5, 0.4694], ["O", "2e", 0.25, 0, 0.6889], ["O", "4j", 0.0751, 0.5, 0.2424]], "relaxed_in": "r²SCAN+U (U = 2.4 eV on Ni)", "starting_structure": "a calculated one from the Open Quantum Materials Database"}, "ground_state": {"method": "r²SCAN+U", "program": "dft", "energy_above_hull_meV_per_atom": 118, "magnetic_order": "antiferromagnetic"}, "notes_on_the_results": {"notes": ["Those differ slightly, which adds to the error of any difference between the runs, and can by itself fail a check.", "Perturbation theory here doesn't take r²SCAN with spin, so the electronic permittivity is HSE06's, on the same structure. The field's k-mesh was a little too coarse. So HSE06's response is corrected by half of the change that PBEsol+U shows from that mesh to a converged one, since HSE06's electronic permittivity changed by about that share in our tests. Uncorrected, the mean electronic permittivity is 3.70.", "The static permittivity is too unsure to count as a result. A vibration at Γ is imaginary, at 59i cm⁻¹, so in r²SCAN+U the crystal would distort, unless zero-point motion or heat holds it. The ions' response holds only at a minimum. Moving the atoms along the vibration at 59i cm⁻¹ would lower the space group to Pmc2_1. From the electrons and the real vibrations alone, the static permittivity would be 13.4 along a, 7.62 along b and 10.3 along c, with a mean of 10.4. That leaves out a polar vibration that came out imaginary or at zero, so a real crystal's value may be far higher for a field along that vibration's dipole.", "The lowest optical vibration's kinetic energy is 68% Ni, 20% O and 12% Ge, and the highest one's 85% O and 15% Ge.", "By site, the lowest vibration's kinetic energy is 68% Ni, 12% O2 and 12% Ge.", "The structure's symmetry forbids piezoelectricity.", "For comparison, the crystal was relaxed again and calculated wholly in PBEsol, with a U of 6.2 eV on Ni. Its volume there is 1.5% smaller. Its gap on the k-mesh is then 1.26 eV. That gives a mean electronic permittivity of 4.42 and no firm static one, with the lowest vibration at 46i cm⁻¹. That relaxation, and any run in PBEsol with phonons or Berry phases, count in this record's times, but not in its values.", "The remaining notes are on the crystal's structure and ground state.", "Another structure of this formula, one built by analogy with a form of MnGeO₃, in space group R-3, lies 92 meV per atom below the crystal."]}, "run_times": {"this_property": ["r²SCAN+U finite-difference Γ-point phonons with their ground state (20 atoms, 72 k-points, spin-polarised): 3.1 min on 16 vCPUs (AMD EPYC).", "r²SCAN+U single point with Berry-phase polarisation, 13 runs (20 atoms, 144 k-points, spin-polarised): 10 to 50 s each on 16 vCPUs (AMD EPYC), summing to 8.2 min.", "HSE06 single point (20 atoms, 24 k-points, spin-polarised): 28 s on 16 vCPUs (AMD EPYC).", "HSE06 DFPT permittivity and Born charges with their ground state (20 atoms, 24 k-points, spin-polarised): 21 min on 32 vCPUs (AMD EPYC).", "PBEsol+U single point, 2 runs (20 atoms, spin-polarised): 10 s (48 k-points) and 25 s (180 k-points) on 4 vCPUs (AMD EPYC).", "PBEsol+U single point with band energies, 4 runs (20 atoms, 180 k-points, spin-polarised): from 10 s (bands at 8 k-points) to 18 s (bands at 63 k-points) on 16 vCPUs (AMD EPYC), summing to 54 s.", "PBEsol+U DFPT permittivity and Born charges with their ground state (20 atoms, 24 k-points, spin-polarised): 81 s on 16 vCPUs (AMD EPYC).", "PBEsol+U DFPT permittivity and Born charges with their ground state (20 atoms, 72 k-points, further k-points of its own for the field's response, spin-polarised): 54 s on 16 vCPUs (AMD EPYC).", "PBEsol+U relaxation, 2 runs (20 atoms, spin-polarised): 13 s (180 k-points, 2 steps) and 14 s (48 k-points, 8 steps) on 16 vCPUs (AMD EPYC).", "PBEsol+U DFPT Γ-point phonons, permittivity and Born charges with their ground state (20 atoms, 72 k-points, further k-points of its own for the field's response, spin-polarised): 2.6 min on 16 vCPUs (AMD EPYC).", "Together these used 16 vCPU-hours."]}}